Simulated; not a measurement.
{"formula": "KTl2OsCl8", "space_group": "P2/m", "property": "magnetic ground state among collinear orders", "method": {"name": "r²SCAN+rVV10", "program": "dft", "known_error": "On insulators without a U in our tests, it told rightly whether a magnet has a net moment or is an antiferromagnet in 124 of 135, missed measured ordered moments by 0.4 μB on average, and gave an order to 9 of 22 that really have none. Its competing phases and elements may have used any of our builds. Put on one zero, their energies agreed within 0.13 meV per atom in nine of ten, but about one magnetic run in fifty ended in another state."}, "notes": ["The moments are spins alone, and a site's is that within a sphere whose radius is about 0.4 of its atom's shortest bond. That holds only a third to three quarters of a 4d or 5d ion's spin.", "A label such as Cl2 counts that element's sites, in the structure's order.", "The values with spin–orbit coupling rest on a further run, with no atom moved and the spins started along c. All the others leave it out.", "The ground state's two gaps alone don't show whether spin–orbit coupling has inverted the bands.", "Without a U, the gap in r²SCAN+rVV10 of a compound with moments on an open d shell can be several times too narrow.", "The magnetic orders were compared without spin–orbit coupling, which is strong on Os, and can change which is lowest."], "caution": "Some of these results are doubtful; see the notes after them.", "values": {"magnetic_order": "antiferromagnetic", "kind_of_order_is_decided_in_this_method": true, "net_moment_μB_per_formula_unit": 0.0, "site_moments_μB": {"Os": [1.36, -1.36], "Cl2": [0.1, -0.1], "Cl3": [0.07, -0.07]}, "with_spin_orbit": {"sizes_of_spin_moments_μB": {"Os": 1.26}}, "without_it_on_the_same_k_points": {"sizes_of_spin_moments_μB": {"Os": 1.35}}, "list_of_orders": [{"order": "the ground state's order (spins opposed in all of the Os–Os pairs at 5.71 Å, none at 7.26 Å and all at 9.01 Å)", "energy_meV_per_magnetic_atom": -81}, {"order": "spins opposed in all of the Os–Os pairs at 5.71 Å, none at 7.26 Å and none at 9.01 Å", "energy_meV_per_magnetic_atom": -79}, {"order": "spins opposed in none of the Os–Os pairs at 5.71 Å, all at 7.26 Å and none at 9.01 Å", "energy_meV_per_magnetic_atom": -56}, {"order": "spins opposed in none of the Os–Os pairs at 5.71 Å, all at 7.26 Å and all at 9.01 Å", "energy_meV_per_magnetic_atom": -52}, {"order": "parallel spins", "energy_meV_per_magnetic_atom": 0}]}, "structure": {"cell": {"a": 5.707, "b": 8.965, "c": 7.44, "beta": 114.78}, "sites": [["K", "1a", 0, 0, 0], ["Tl", "2k", 0, 0.2413, 0.5], ["Os", "1b", 0, 0.5, 0], ["Cl", "2m", 0.3165, 0, 0.7323], ["Cl", "2n", 0.2295, 0.5, 0.8106], ["Cl", "4o", 0.2647, 0.3157, 0.2051]], "relaxed_in": "r²SCAN+rVV10", "starting_structure": "a calculated one from the Alexandria database"}, "ground_state": {"method": "r²SCAN+rVV10", "program": "dft", "energy_above_hull_meV_per_atom": 91}, "notes_on_the_results": {"notes": ["By their coarse meshes of k-points, the list's energies can be several meV off.", "The crystal's strongest bonds, judged by their lengths, formed layers before its relaxation, and now form a three-dimensional network.", "Spins are opposed in all of the Os–Os pairs at 5.71 Å and in none at 7.23 Å. The spins form alternating (1 1 −1) layers, 4.6 Å apart.", "This is the lowest state found from 13 collinear starts. The list's distances and energies, per Os, are from rougher runs with fewer k-points, on the structure relaxed from parallel spins. With the two compared states relaxed and with the full k-points, this state lies 83 meV per Os below parallel spins. The list leaves out further states, from −31 up. In the list, the state at 0 is a metal."]}}